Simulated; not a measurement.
{"formula": "WMoSe4", "space_group": "P-6m2", "property": "electronic permittivity and Born charges", "method": {"name": "HSE06 perturbation theory, with the ions held, on the structure from r²SCAN+rVV10", "program": "dft", "known_error": "In our tests of HSE06 on 19 crystals without moments, the electronic permittivity was typically 2% from the measured one, and at worst 35% too low."}, "notes": ["Those differ slightly, which adds to the error of any difference between the runs, and can by itself fail a check.", "The indices and the reflectance, at normal incidence, hold well below the gap and above the vibrations, and the polarisability is by Clausius and Mossotti's relation. A single permittivity is a mean over directions, and the single index and the reflectance follow from the mean electronic permittivity. The principal indices are listed lowest first, and the birefringence is their spread.", "Tensors have x along a and y in the plane of a and b, and a Born tensor is that of the atom at its site's listed position, with a row for each direction of the field. An element's sites are numbered in the structure's order.", "The structure's stability wasn't tested in HSE06.", "The values leave out spin–orbit coupling."], "caution": "Some of these results are doubtful; see the notes after them.", "structure": {"cell": {"a": 3.302, "c": 13.122}, "sites": [["W", "1a", 0, 0, 0], ["Mo", "1d", "1/3", "2/3", 0.5], ["Se", "2g", 0, 0, 0.3736], ["Se", "2h", "1/3", "2/3", 0.1269]], "relaxed_in": "r²SCAN+rVV10", "starting_structure": "a calculated one from the Alexandria database"}, "values": {"electronic_permittivity": 11.9, "refractive_index": 3.45, "principal_refractive_indices": [2.503, 3.843, 3.843], "birefringence": 1.34, "reflectance_below_the_gap": 0.304, "electronic_polarisability_Å3_per_formula_unit": 23.2, "electronic_permittivity_tensor": [[14.8, 0, 0], [0, 14.8, 0], [0, 0, 6.26]], "born_charges_e": [{"site": "W", "mean": -1.02, "tensor": [[-1.22, 0, 0], [0, -1.22, 0], [0, 0, -0.63]]}, {"site": "Mo", "mean": -1.44, "tensor": [[-1.79, 0, 0], [0, -1.79, 0], [0, 0, -0.74]]}, {"site": "Se1", "mean": 0.73, "tensor": [[0.9, 0, 0], [0, 0.9, 0], [0, 0, 0.38]]}, {"site": "Se2", "mean": 0.51, "tensor": [[0.61, 0, 0], [0, 0.61, 0], [0, 0, 0.3]]}]}, "ground_state": {"method": "r²SCAN+rVV10", "program": "dft", "energy_above_hull_meV_per_atom": 1, "magnetic_order": "none"}, "notes_on_the_results": {"notes": ["The field's k-mesh was a little too coarse. So HSE06's response is corrected by two thirds of the change that r²SCAN shows from that mesh to a converged one, since HSE06's electronic permittivity changed by about that share in our tests. Uncorrected, the mean electronic permittivity is 11.82.", "Where the gap without exact exchange is narrow or closed, as it is here, HSE06's electronic permittivity can be far off.", "The remaining notes are on the crystal's structure and ground state.", "At its size, the gap in r²SCAN+rVV10 is typically 20 to 40% too narrow, by our tests, and can be under half the real one."]}, "run_times": {"this_property": ["HSE06 single point (6 atoms, 98 k-points): 12 s on 16 vCPUs (AMD EPYC).", "HSE06 DFPT permittivity and Born charges with their ground state (6 atoms, 98 k-points): 4.4 min on 16 vCPUs (AMD EPYC).", "r²SCAN DFPT permittivity and Born charges with their ground state (6 atoms, 98 k-points): 62 s on 4 vCPUs (AMD EPYC).", "r²SCAN DFPT permittivity and Born charges with their ground state (6 atoms, 300 k-points, 300-point k-mesh for the density and further k-points of its own for the field's response): 19 s on 16 vCPUs (AMD EPYC).", "Together these used 83 vCPU-minutes."]}}